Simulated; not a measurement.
{"fragment": "C6H6", "formula": "C6H6", "abbreviations": {"C6H6": "benzene, C6H6"}, "face": "Mo₃Si(110)", "about": "Part of a network of reactions for the thermal atomic layer deposition of Mo3Si on itself. The slab was cut from the crystal at rev-vdW-DF2's lattice (a = 4.891 Å), and is 6.7 Å thick, with its lowest 44% of atoms held and Si outermost. In rev-vdW-DF2 it had the lowest surface energy of 15 endings of 5 low-index faces that aren't polar, each in its smallest cell, at chemical potentials midway between those of the film's equilibria with its two neighbouring solids. In rev-vdW-DF2's tests of this slab with Cl, CO and an adatom, a finer k-mesh than the energies' moved an energy of adsorption by up to 0.008 eV (0.5%), a wider cell (where the site was the same) by 0.005 eV (0.3%), and more held layers by 0.05 eV (3.1%), where the percentages are of those energies' mean size.", "method": "Plane-wave PAW DFT. rev-vdW-DF2 made the structures and vibrations, from starts that learned potentials proposed, and r²SCAN+rVV10, optB88-vdW and RPBE are single points on those structures. optB88-vdW is close kin to rev-vdW-DF2, so their agreement shows little, and RPBE has no dispersion, so it binds large fragments too weakly. A star marks what is adsorbed. Each fragment is alone in its cell on a clean face, where a film that grows is crowded and rough. Energies are electronic, with no zero-point energy unless they say so. The slab is Mo48Si24, with its lowest 32 atoms held, in a cell of 1.35 nm² by 22.5 Å, with a dipole correction. Its k-mesh is 2×2 shifted for structures and 3×3 shifted for energies, which are extrapolated from a Gaussian smearing of 0.2 eV. Each energy had a search for lower electronic states. rev-vdW-DF2's also tested for a magnet, and the other methods have spin only where it found one. Free molecules and solids were relaxed in rev-vdW-DF2 too, in cells and meshes of their own, and each method has one cutoff for them and the slab. Atoms count as bonded within 1.22 times the sum of their covalent radii plus 0.1 Å, and hollows of different stacking aren't told apart. Wavenumbers are with the slab held still, so by the reduced mass the stretch of a bond to one of its atoms is too low, by up to about half where that atom is much the lighter.", "search": "The learned potential PET-MAD relaxed 112 starts, which were made by docking it at random sites. It then tried 96 changes to the lowest. Another learned potential relaxed 144 more starts. DFT relaxed 5 of the proposed structures.", "known_errors": ["Against 9 binding energies of H, O and small molecules on Ru, Rh and Ir, derived from measurements, the mean absolute error was 0.33 eV (29% of the mean size) in rev-vdW-DF2, 0.49 (43%) in r²SCAN+rVV10, 0.33 (29%) in optB88-vdW and 0.29 (25%) in RPBE. In rev-vdW-DF2, all of them were too strong. RPBE's error is mostly that of NH₃ and two alkanes, which it binds too weakly or not at all. In rev-vdW-DF2, 7 differences between them of over 0.2 eV (0.61 on average) were 25% off, and 100% had the right sign. So rev-vdW-DF2 missed our pass mark (0.2 eV and 25%, with differences under 50% off and 85% right in sign). Trends between faces are barely tested. No measured case had a halogen, a precursor or a large ligand, or was on Mo or a compound.", "A random 75 early fragments were searched again, about three times as hard and from another seed. In rev-vdW-DF2 that found a state over 0.1 eV lower (3% of a mean formation energy) in 6 of them, by at most 0.8 eV. The larger ones among them had had about 50 to 65 starts on PET-MAD, where later ones have 112."], "adsorption_energy_eV": {"reaction": "C6H6(g) → C6H6*", "rev-vdW-DF2": -0.53, "r²SCAN+rVV10": -0.58, "optB88-vdW": -0.62, "RPBE": 0.25, "range": "0.87 eV, 176% of their mean size (0.09 eV without RPBE)", "signs": "differ, but only by RPBE's"}, "formation_energy_eV": {"reaction": "6 CH4(g) → C6H6* + 9 H2(g)", "rev-vdW-DF2": 5.83, "r²SCAN+rVV10": 6.69, "optB88-vdW": 5.66, "RPBE": 7.25, "range": "1.59 eV, 25% of their mean size (1.03 eV without RPBE)", "signs": "agree"}, "desorption": {"about": "Whole, by detailed balance with an ideal gas, assuming that every collision sticks with no barrier, on 15 sites a nm². It may react sooner. The adsorbate's atoms vibrate harmonically on a rigid slab, with imaginary modes and those under 50 cm⁻¹ raised to that, which understates the entropy of what is loosely bound.", "°C": [200, 300, 400], "rev-vdW-DF2_zero_point_change_on_adsorbing_eV": 0.02, "free_energy_of_adsorption_at_10_Pa_eV": {"rev-vdW-DF2": [0.59, 0.8, 1.02], "r²SCAN+rVV10": [0.53, 0.75, 0.96], "optB88-vdW": [0.49, 0.71, 0.92]}, "log10_rate_constant_per_s": {"rev-vdW-DF2": [10.2, 11.0, 11.5], "r²SCAN+rVV10": [9.6, 10.5, 11.1], "optB88-vdW": [9.2, 10.2, 10.8], "range": [1.0, 0.8, 0.7]}, "unbound_at_this_structure_or_too_weakly_bound_for_a_rate_in": ["RPBE"]}, "in_rev-vdW-DF2": {"bonded": "no bond to the slab", "bonds_to_the_slab_Å": "none, and the nearest contact is 3.11 Å", "own_bonds_Å": {"C1–C3": 1.4, "C3–C5": 1.39, "C5–C7": 1.4, "C7–C9": 1.4, "C1–C11": 1.4, "C9–C11": 1.4}, "bader_charge_e": 0.02, "bader_charges_e": {"C1": -0.03, "C3": -0.02, "C5": -0.02, "C7": -0.03, "C9": -0.03, "C11": -0.04}, "work_function_eV": {"clean": 4.7, "with_it": 4.38}, "largest_move_of_a_slab_atom_Å": 0.03, "wavenumbers_cm-1": "29 32 40 72 91 98 385 388 599 599 676 690 836 841 953 954 982 986 998 1031 1033 1145 1162 1163 1339 1341 1464 1465 1576 1578 3067 3077 3078 3088 3093 3100", "poses_and_their_eV_above_it_on_the_structures_mesh": [["no bond to the slab", 0.0], ["C to 1 Mo (×4); C to 1 Si (×2)", 0.0], ["no bond to the slab", 0.02]], "structure_Å": "C1 0.00 0.00 2.98; H2 -1.07 0.20 2.91; C3 0.45 -1.28 3.33; H4 -0.27 -2.08 3.52; C5 1.82 -1.54 3.42; H6 2.17 -2.54 3.68; C7 2.74 -0.52 3.16; H8 3.81 -0.72 3.22; C9 2.29 0.76 2.82; H10 3.01 1.55 2.61; C11 0.92 1.02 2.73; H12 0.57 2.02 2.46"}, "run_times": ["a search for a fragment's poses with the learned potential PET-MAD (84 atoms): 560 s on 16 vCPUs (AMD EPYC).", "relaxations with a learned potential, and not DFT (84 atoms): 23 s on one shared H100.", "rev-vdW-DF2 relaxation of a slab, 6 runs (72 to 84 atoms): 31 to 1,482 s each on 16 vCPUs (AMD EPYC, Intel Xeon).", "rev-vdW-DF2 single point on a slab, with a search for lower electronic states, 4 runs (72 to 84 atoms): 19 to 439 s each on 16 vCPUs (AMD EPYC, Intel Xeon).", "r²SCAN+rVV10 single point on a slab, with a search for lower electronic states, 2 runs (72 to 84 atoms): 95 to 370 s each on 16 vCPUs (AMD EPYC, Intel Xeon).", "optB88-vdW single point on a slab, with a search for lower electronic states, 2 runs (72 to 84 atoms): 30 to 169 s each on 16 vCPUs (AMD EPYC, Intel Xeon).", "RPBE single point on a slab, with a search for lower electronic states, 2 runs (72 to 84 atoms): 39 to 88 s each on 16 vCPUs (AMD EPYC, Intel Xeon).", "rev-vdW-DF2 force constants of an adsorbate by finite differences in the DFT code, 2 runs (84 atoms): 1,099 to 1,379 s each on 16 vCPUs (Intel Xeon)."]}